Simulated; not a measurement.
{"formula": "SrSF", "space_group": "Cmce", "property": "elastic stiffness", "method": {"name": "r²SCAN, from the stresses under strains of about 1% with the atoms relaxed, at 0 K", "program": "dft", "known_error": "In our tests of r²SCAN on semiconductors and insulators without moments, the bulk modulus was typically 6% from the measured one (167 crystals), and the shear modulus 4%, mostly too high (57)."}, "notes": ["The constants are the independent ones, in Voigt's notation, with x along a and y in the plane of a and b.", "The first three moduli are a polycrystal's, as Hill's means of Reuss's and Voigt's bounds, and they give the sound speeds and the Debye temperature. The hydrostatic bulk modulus is a single crystal's, in the limit of zero pressure. The minimum conductivity is Cahill's estimate of what vibrations alone would carry in the same solid fully disordered, at high temperature, and isn't the crystal's.", "An elastically stable crystal can still have unstable vibrations.", "The remaining notes are on the crystal's structure and ground state.", "The gap in r²SCAN is typically 20 to 30% too narrow, by our tests."], "values": {"bulk_modulus_GPa": 60.8, "shear_modulus_GPa": 29.5, "young_modulus_GPa": 76.2, "poisson_ratio": 0.29, "elastically_stable": true, "elastic_constants_GPa": {"C11": 92.9, "C12": 39.4, "C13": 39.3, "C22": 98.8, "C23": 50.4, "C33": 99.4, "C44": 49.3, "C55": 25.4, "C66": 24.2}, "density_g_per_cm3": 3.82, "hydrostatic_bulk_modulus_GPa": 60.7, "bulk_modulus_bounds_GPa": [60.7, 61.0], "shear_modulus_bounds_GPa": [28.4, 30.6], "universal_anisotropy_index": 0.39, "bulk_over_shear_modulus": 2.06, "young_moduli_along_x_y_z_GPa": [72.2, 68.3, 68.9], "linear_compressibilities_along_x_y_z_per_TPa": [6.56, 4.99, 4.94], "longitudinal_sound_speed_km_per_s": 5.12, "transverse_sound_speed_km_per_s": 2.78, "mean_sound_speed_km_per_s": 3.1, "debye_temperature_K": 340, "minimum_lattice_thermal_conductivity_W_per_m_K": 0.8}, "structure": {"cell": {"a": 13.201, "b": 6.047, "c": 6.042}, "sites": [["Sr", "8d", 0.1489, 0, 0], ["S", "8f", 0, 0.1234, 0.3766], ["F", "8e", 0.25, 0.2573, 0.25]], "relaxed_in": "r²SCAN", "starting_structure": "a calculated one from the Alexandria database"}, "ground_state": {"method": "r²SCAN", "program": "dft", "energy_above_hull_meV_per_atom": 13, "magnetic_order": "none"}, "run_times": {"this_property": ["r²SCAN relaxation in a fixed cell for the elastic constants, 6 runs (12 atoms, 96 k-points): from 12 s (4 steps) to 13 s (5 steps) on 16 vCPUs (AMD EPYC), summing to 75 s."]}}